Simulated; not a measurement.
{"material": "amorphous Zn₅₄In₂₂Sn₁₉Ga₅ oxide", "nominal_atomic_percent": {"Ga": 2.15, "In": 9.46, "O": 56.99, "Sn": 8.17, "Zn": 23.23}, "how_its_cells_were_made": "The learned potential PET-MAD-S 1.6 cooled 6 melts of about 100 atoms (starting temperature 3200 to 4000 K) at 71 to 220 K/ps, with its pressure corrected to DFT's, to 45% of their starting temperature, and then to 300 K in a few ps. VASP, in r²SCAN+rVV10 without spin, then relaxed each glass's atoms and volume at 0 K. Springs kept the hot anions from pairing. So fast a quench leaves more disorder than a real glass has, and the composition may really crystallise or unmix.", "cells": 6, "density": {"method": "The volume that VASP's r²SCAN+rVV10 gave after the learned potential's quench.", "known_error": "It was 4% from the measured density (root mean square) in 45 oxide glasses and dense films.", "g_per_cm3": 6.13}, "thermal_conductivity": {"method": "Calculated by the harmonic theory of Allen and Feldman, in r²SCAN+rVV10 without spin, by our plane-wave PAW DFT code. That relaxed each cell's atoms again at its volume, to 0.003 eV/Å, and found its force constants by perturbation theory, at 500 eV and Γ. They were interpolated to 4×4×4 wavevectors, with the long-ranged forces of the Born charges. A mode's diffusivity sums its couplings to the others by the heat flux, and we gave that sum's delta function a Gaussian's standard deviation of 0.95 to 1 meV, which is four spacings of the lower half of the modes. The modes have Bose–Einstein statistics, and the structure is frozen at every temperature. Anharmonicity, the long free paths of sound waves, any electrons' heat and a film's interfaces are left out.", "known_error": "It usually reads low, and it failed its check on films. For about 55 bulk oxide glasses at room temperature, it gave a median 0.8 of the measured value, and 0.65 to 1.1 for eight in ten. About a quarter of those were measured as diffusivities, which we multiplied by our own heat capacities. For 19 oxide and nitride films the median was 0.8 too, but that range was 0.5 to 1.6, and it predicted the changes between one laboratory's films no better than assuming none. In–Zn and In–Ga–Zn oxides read 0.45 to 0.75, and no oxide of Hf or Zr could be checked. Other temperatures are nearly unchecked, and the cold values can be much lower still, as Si₃N₄'s was at 100 K.", "numerical_tests": "In tests on three to fourteen oxide cells each, other k-points, a higher cutoff or HSE06 moved the value at 300 K by under 2%. Twice the atoms moved Al₂O₃'s by 2%, and SiO₂'s by −1 ± 8%. VASP's force constants, with our own sum, agreed within 3% in two cells.", "at_300_k_w_per_m_k": 0.794, "its_standard_error_over_the_cells": 0.01, "by_cell_at_300_k_w_per_m_k": {"1": 0.801, "2": 0.827, "3": 0.784, "4": 0.791, "5": 0.816, "6": 0.745}, "thermal_diffusivity_at_300_k_mm2_per_s": 0.304, "by_temperature_w_per_m_k": {"100 K": 0.459, "150 K": 0.596, "200 K": 0.688, "250 K": 0.751, "300 K": 0.794, "400 K": 0.846, "500 K": 0.873, "600 K": 0.89}}, "minimum_thermal_conductivity": {"method": "Cahill and Pohl's formula, for comparison, with the speeds of sound from Voigt's averages of VASP's r²SCAN+rVV10 elastic constants. For those a learned potential proposed how the ions follow a strain.", "known_error": "For about 75 oxides and nitrides, the value at 300 K was a median 1.0 times the measured one, and 0.7 to 1.6 for eight in ten. Such cells' Young's moduli average about a fifth under the measured ones, so the speeds are probably a tenth low.", "longitudinal_and_transverse_speeds_km_per_s": [5.11, 2.53], "at_300_k_w_per_m_k": 0.93, "at_high_temperature_w_per_m_k": 1.0}, "thermodynamics": {"method": "Our harmonic sums over the same r²SCAN+rVV10 modes of our DFT code, at constant volume.", "known_error": "They weren't checked against measurements. They leave out anharmonicity, expansion, the glass transition and the configurational entropy.", "heat_capacity_j_per_g_k": {"100 K": 0.196, "150 K": 0.281, "200 K": 0.345, "250 K": 0.392, "300 K": 0.425, "400 K": 0.467, "500 K": 0.489, "600 K": 0.503}, "vibrational_entropy_at_300_k_j_per_k_and_mole_of_atoms": 22.4, "zero_point_energy_mev_per_atom": 61.0}, "vibrations": {"method": "Our sums over the same harmonic r²SCAN+rVV10 modes and Allen–Feldman diffusivities of our DFT code, with the cells pooled. A participation ratio is 1 where all atoms share a mode's energy equally.", "known_error": "They weren't checked against measurements. In four cells of various glasses, VASP's wavenumbers agreed within about 5 cm⁻¹ (root mean square). So small a cell describes the lowest band poorly, and overstates a localised mode's participation ratio.", "columns": ["per cent of the modes", "their mean diffusivity in mm²/s", "per cent of the conductivity at 300 K", "their mean participation ratio at Γ", "per cent of the infrared intensity at Γ, by the Born charges of every cell"], "by_wavenumber_per_cm": {"0 to 50": [1.9, 0.815, 6.4, 0.17, 0.3], "50 to 100": [10.1, 0.436, 18.1, 0.3, 1.4], "100 to 150": [13.0, 0.389, 20.3, 0.33, 2.3], "150 to 200": [9.9, 0.368, 14.4, 0.38, 4.2], "200 to 250": [8.7, 0.296, 9.7, 0.39, 5.1], "250 to 300": [7.2, 0.208, 5.4, 0.36, 7.3], "300 to 350": [6.3, 0.183, 3.9, 0.28, 10.4], "350 to 400": [5.9, 0.213, 4.0, 0.24, 16.7], "400 to 450": [6.2, 0.224, 4.1, 0.24, 14.7], "450 to 500": [6.6, 0.242, 4.4, 0.26, 12.9], "500 to 550": [6.4, 0.226, 3.6, 0.25, 9.1], "550 to 600": [6.2, 0.199, 2.8, 0.22, 6.1], "600 to 650": [5.5, 0.17, 1.9, 0.17, 4.9], "650 to 700": [3.9, 0.109, 0.8, 0.1, 2.8], "700 to 750": [1.6, 0.041, 0.1, 0.05, 1.1], "750 to 800": [0.8, 0.011, 0.0, 0.02, 0.6]}}, "dielectric_response": {"method": "Perturbation theory in r²SCAN+rVV10 by our DFT code, on a shifted 2×2×2 mesh, with the ions' part from the harmonic modes at Γ. One soft mode can dominate that part in a cell, so these are medians over every cell.", "known_error": "These weren't themselves checked against measurements. In 356 oxide cells both constants were a median 2% above those of a method in VASP, whose static constant erred by about 25% against measured oxides. That one was 1.6 to 1.8 times too high for five of nine films with much La or Zr, and only 0.4 to 0.6 of the four highest measured constants, those of Nb₂O₅, SrTa₂O₆, LaLuO₃ and a bismuth borate.", "electronic_dielectric_constant": 4.32, "static_dielectric_constant": 14.6, "mean_born_charges_e": {"Ga": 2.96, "In": 3.22, "O": -2.09, "Sn": 3.93, "Zn": 2.15}}, "notes_on_the_results": {"remarks": ["1 of the 6 melts showed Bragg peaks at first, and ended amorphous only when cooled again, faster."]}, "run_times": ["r²SCAN+rVV10 relaxation, perturbation theory with a field and Allen–Feldman sums in our DFT code, 6 runs (98 to 102 atoms): 577 to 732 s each on 16 vCPUs (AMD EPYC)."]}